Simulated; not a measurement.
{"material": "amorphous In₈₈Ge₁₂ oxide", "family": "amorphous oxide semiconductors", "design": {"base": "In", "second": "Ge", "second_percent": 12, "third": null, "third_percent": 0, "fourth": null, "fourth_percent": 0}, "nominal_atomic_percent": {"Ge": 4.69, "In": 34.38, "O": 60.94}, "method": "One cell of this glass, which learned potentials quenched from the melt and DFT then relaxed. One cell's values scatter about the glass's. Springs kept the hot anions from pairing. So fast a quench leaves more disorder than a real glass has, and the composition may really crystallise or unmix. VASP then calculated the cells in r²SCAN+rVV10 at one k-point, without spin. A cell counts as relaxed if no force is over 0.15 eV/Å. A learned potential proposes how the ions follow a strain or a field, and directions in which it slides are pinned. That can leave one cell's modulus a fifth too high. The moduli are Voigt's averages, an upper bound. Neighbours are counted within 1.32 times the cation's usual distance to its three nearest anions, and their means are over the cations. The mean bond length averages each kind of bond's median. The formation energy is from the elements' crystals and molecules, whose runs had their own cutoff and k-meshes, with no correction. The electrons' responses are plain r²SCAN's. ε∞ is from our DFT code, by perturbation theory on a 3×3×3 mesh, with the cells as VASP had relaxed them. The ions' part of κ is VASP's, with Born charges from a finite field at one k-point. The spectrum is VASP's, of independent electrons on a 3×3×3 mesh, with the empty bands raised by HSE06's shift. Tauc's line is fitted where α is 30,000 to 200,000 per cm, and no gap is given where it ends well below the cells' lowest transitions. The index is at 633 nm, from our DFT code's ε∞, with that spectrum's dispersion.", "check_against_measurements": {"summary": "Against measurements on dense films and bulk glasses of oxides and oxynitrides, this method's mean error, and its root-mean-square error in a change, were: density 1% low and 5% (45 cases); Young's modulus 18% low and 21% (29 cases); index 1% high and 3% (34 cases); dielectric constant κ 3% low and 37% (76 cases); Tauc gap 13% low and 23% (31 cases, and 1 with no value). Over amorphous materials of all sorts, they were 1% high and 2% for 50 bond lengths, and 1% high and 13% for 53 coordination numbers. No formation energy or thermal conductivity was compared. Those cases had ε∞ from VASP's finite field at one k-point, so the index and κ with our DFT code's ε∞ haven't been compared with measurements.", "properties": {"density": {"bar": "met", "least_change_taken_as_resolved": "12%"}, "Young's modulus": {"bar": "missed, with an error in a change of 21% (23% among films), against a bar of 11% and 64% for predicting no change", "least_change_taken_as_resolved": "26%"}, "refractive index": {"bar": "missed, with an error in a change of 4.1% among films, against a bar of 3.5% and 19% for predicting no change", "least_change_taken_as_resolved": "7%"}, "dielectric constant κ": {"bar": "missed, with an error in a change of 37% (45% among films), against a bar of 15% and 90% for predicting no change", "least_change_taken_as_resolved": "57%"}, "mean bond length": {"bar": "missed, with an error in a change of 2.7% among films, against a bar of 2% and 22% for predicting no change", "least_change_taken_as_resolved": "4%"}, "mean coordination number": {"bar": "missed, with an error in a change of 13% (15% among films), against a bar of 10% and 69% for predicting no change", "least_change_taken_as_resolved": "17%"}}}, "atoms_in_the_cell": {"Ge": 5, "In": 34, "O": 61}, "density_g_per_cm3": 6.446, "youngs_modulus_gpa": 97.197, "mean_coordination": 5.487, "mean_bond_length_angstrom": 2.123, "formation_energy_ev_per_atom": -1.766, "static_dielectric_constant": 14.092, "refractive_index": 2.12, "bulk_modulus_gpa": 104.427, "shear_modulus_gpa": 36.136, "electronic_dielectric_constant": 4.242, "hse06_gap_between_levels_at_gamma_ev": 2.395, "failures": [], "structure_from_the_learned_potential": {"cubic_cell_side_angstrom": 11.085, "positions_angstrom": {"Ge": [[0.974, 6.977, 2.12], [7.504, 5.217, 4.385], [1.531, 3.292, 10.216], [11.021, 8.045, 5.643], [7.379, 8.811, 0.501]], "In": [[0.94, 8.743, 10.414], [3.302, 6.26, 10.401], [6.784, 5.33, 1.099], [5.105, 3.257, 5.007], [2.7, 8.844, 3.978], [4.875, 0.568, 6.951], [2.102, 3.336, 6.394], [6.105, 8.131, 5.64], [5.036, 5.696, 7.444], [9.277, 0.13, 0.947], [9.101, 7.852, 3.066], [9.554, 6.327, 10.873], [4.362, 7.985, 1.726], [8.71, 6.189, 7.359], [3.683, 8.925, 8.445], [1.117, 10.665, 6.086], [6.82, 0.526, 9.621], [1.658, 0.609, 8.833], [8.255, 10.323, 5.872], [0.742, 5.977, 8.146], [10.934, 4.794, 4.541], [9.21, 9.268, 8.553], [10.045, 1.303, 7.561], [1.1, 10.714, 2.077], [7.176, 3.128, 7.497], [8.783, 1.981, 3.783], [6.149, 10.3, 3.461], [2.893, 1.592, 3.725], [5.809, 1.973, 1.97], [3.187, 4.901, 2.283], [9.518, 3.196, 10.193], [0.398, 2.916, 2.231], [4.615, 3.133, 10.201], [4.131, 10.418, 0.012]], "O": [[4.8, 8.628, 3.871], [1.596, 7.065, 0.441], [8.531, 4.606, 0.249], [5.336, 0.963, 0.139], [10.534, 7.405, 7.198], [10.446, 6.937, 4.425], [5.955, 9.385, 1.38], [8.843, 5.041, 5.532], [10.357, 1.02, 2.489], [11.044, 10.474, 8.059], [3.946, 4.445, 6.259], [2.431, 10.1, 9.903], [9.944, 5.427, 8.986], [7.776, 9.793, 10.216], [0.834, 4.999, 6.303], [2.922, 10.597, 7.257], [5.134, 10.529, 8.805], [6.205, 6.017, 5.279], [7.005, 5.134, 7.855], [2.778, 6.991, 2.856], [0.235, 2.039, 9.536], [1.644, 8.435, 5.761], [2.11, 7.394, 8.921], [6.09, 10.312, 5.744], [8.436, 1.439, 10.708], [1.071, 5.218, 2.682], [6.968, 3.604, 3.872], [0.046, 10.377, 0.335], [0.196, 3.759, 0.271], [7.501, 7.125, 0.149], [9.193, 1.098, 5.57], [7.7, 8.942, 4.253], [7.954, 8.208, 7.094], [9.79, 3.682, 3.233], [10.299, 6.869, 1.648], [3.591, 1.844, 5.75], [0.756, 8.624, 2.86], [7.717, 6.168, 2.914], [10.316, 9.643, 5.434], [1.355, 3.059, 4.287], [6.348, 1.975, 6.053], [4.641, 5.098, 9.376], [4.287, 8.217, 10.56], [2.836, 4.257, 0.225], [8.654, 9.3, 1.621], [8.295, 11.072, 7.918], [4.172, 3.344, 3.14], [4.779, 6.012, 1.31], [1.903, 10.822, 4.152], [3.089, 9.736, 1.735], [7.495, 0.795, 2.619], [4.815, 0.77, 3.307], [4.697, 7.692, 7.117], [1.805, 4.304, 8.78], [2.826, 2.045, 9.893], [1.967, 1.566, 1.835], [5.789, 2.168, 8.715], [5.909, 3.523, 0.694], [9.047, 2.953, 8.17], [10.156, 8.068, 9.893], [0.982, 1.57, 6.906]]}}, "structure_relaxed_by_dft": {"cubic_cell_side_angstrom": 11.054, "positions_angstrom": {"Ge": [[0.967, 6.948, 2.13], [7.496, 5.199, 4.359], [1.534, 3.271, 10.192], [10.99, 8.009, 5.638], [7.354, 8.783, 0.497]], "In": [[0.939, 8.712, 10.388], [3.315, 6.242, 10.386], [6.764, 5.316, 1.104], [5.085, 3.293, 5.001], [2.687, 8.817, 3.977], [4.865, 0.583, 6.929], [2.089, 3.333, 6.41], [6.089, 8.107, 5.622], [5.031, 5.683, 7.432], [9.241, 0.134, 0.927], [9.096, 7.853, 3.064], [9.539, 6.291, 10.852], [4.341, 7.965, 1.73], [8.686, 6.165, 7.349], [3.678, 8.902, 8.421], [1.112, 10.633, 6.07], [6.803, 0.53, 9.578], [1.66, 0.597, 8.811], [8.225, 10.301, 5.855], [0.753, 5.953, 8.125], [10.902, 4.765, 4.533], [9.185, 9.235, 8.534], [10.017, 1.29, 7.547], [1.09, 10.694, 2.077], [7.177, 3.118, 7.437], [8.748, 1.98, 3.77], [6.129, 10.273, 3.447], [2.881, 1.597, 3.719], [5.791, 1.981, 1.972], [3.171, 4.877, 2.268], [9.495, 3.203, 10.142], [0.382, 2.92, 2.21], [4.616, 3.103, 10.161], [4.123, 10.399, 0.013]], "O": [[4.786, 8.596, 3.864], [1.609, 7.047, 0.455], [8.498, 4.578, 0.257], [5.326, 0.979, 0.13], [10.496, 7.387, 7.2], [10.408, 6.897, 4.421], [5.93, 9.37, 1.373], [8.818, 4.994, 5.531], [10.321, 1.024, 2.475], [11.014, 10.42, 8.047], [3.908, 4.468, 6.239], [2.429, 10.062, 9.877], [9.933, 5.389, 8.971], [7.773, 9.78, 10.193], [0.854, 5.021, 6.273], [2.921, 10.567, 7.229], [5.125, 10.499, 8.783], [6.191, 5.982, 5.272], [6.992, 5.115, 7.855], [2.762, 6.96, 2.883], [0.233, 2.011, 9.53], [1.646, 8.406, 5.764], [2.116, 7.359, 8.899], [6.062, 10.293, 5.726], [8.406, 1.453, 10.661], [1.064, 5.178, 2.675], [6.937, 3.598, 3.817], [0.045, 10.346, 0.331], [0.192, 3.781, 0.259], [7.472, 7.097, 0.129], [9.178, 1.098, 5.552], [7.678, 8.915, 4.244], [7.919, 8.182, 7.08], [9.738, 3.687, 3.211], [10.267, 6.839, 1.649], [3.587, 1.858, 5.746], [0.73, 8.603, 2.87], [7.691, 6.178, 2.903], [10.28, 9.609, 5.418], [1.33, 3.035, 4.296], [6.347, 1.978, 5.986], [4.633, 5.068, 9.351], [4.29, 8.195, 10.534], [2.825, 4.239, 0.216], [8.628, 9.281, 1.621], [8.269, 11.048, 7.895], [4.162, 3.334, 3.131], [4.754, 5.996, 1.304], [1.895, 10.796, 4.142], [3.062, 9.708, 1.724], [7.469, 0.791, 2.604], [4.771, 0.745, 3.262], [4.691, 7.673, 7.101], [1.796, 4.247, 8.718], [2.832, 2.018, 9.858], [1.959, 1.579, 1.817], [5.77, 2.16, 8.643], [5.875, 3.529, 0.695], [9.044, 2.964, 8.117], [10.122, 8.038, 9.885], [0.977, 1.564, 6.897]]}}, "run_times": ["melt and quench on the learned potential PET-MAD-S 1.6, 3 runs (100 atoms): 2,485 to 2,764 s each on 16 vCPUs (Intel Xeon).", "r²SCAN response to a field in our DFT code, 4 runs (97 to 100 atoms): 27 to 32 s each on one H100."]}